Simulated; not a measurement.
{"formula": "Sr2LaWO6", "space_group": "C2/m", "property": "band gap and magnetic moments under pressure", "method": {"name": "r²SCAN+U (U = 3 eV on W), from cells of slightly less and more volume with the shape and atoms relaxed, at 0 K", "program": "dft", "known_error": "In our tests of r²SCAN on nine mostly stiff crystals without moments, the gap's dE/d ln V was on average 1.0 eV from the measured one and its dE/dP 7 meV per GPa, though a soft crystal's error per GPa can be many times that, and those tests say nothing of a magnet's slopes."}, "notes": ["The slopes leave out spin–orbit coupling, which can change them.", "The remaining notes are on the crystal's structure and ground state.", "The gap in r²SCAN+U may be too narrow, but a U on Mo or W can also open a gap in a crystal that is really a metal.", "The magnetic orders were compared without spin–orbit coupling, which is strong on W, and can change which is lowest.", "r²SCAN+U can choose the wrong magnetic order, or give one to a crystal that really has none.", "A U can give moments to a compound with one d electron that really has none, as it does the metal SrVO₃, and VO₂, whose ions really pair."], "caution": "The crystal's structure or ground state is in some doubt; see the notes after the results.", "values": {"gap_slope_with_pressure_meV_per_GPa": -10.1, "gap_slope_with_log_volume_eV": 1.32, "least_direct_gap_slope_with_log_volume_eV": 1.11, "log_moment_slope_with_log_volume": 0.25, "hydrostatic_bulk_modulus_GPa": 130}, "structure": {"cell": {"a": 10.15, "b": 6.001, "c": 6.016, "beta": 124.55}, "sites": [["Sr", "4i", 0.2452, 0, 0.7204], ["La", "2a", 0, 0, 0], ["W", "2d", 0, 0.5, 0.5], ["O", "4i", 0.2845, 0, 0.1788], ["O", "8j", 0.0619, 0.2648, 0.3347]], "relaxed_in": "r²SCAN+U (U = 3 eV on W)", "starting_structure": "a calculated one from the Alexandria database"}, "ground_state": {"method": "r²SCAN+U", "program": "dft", "energy_above_hull_meV_per_atom": 79, "band_gap_eV": 1.47, "band_gap_with_spin_orbit_eV": 1.46, "magnetic_order": "antiferromagnetic"}, "notes_on_the_results": {"notes": ["With 2% less and more volume (steps of 0.02 in ln V), and the shape and atoms relaxed, in the same magnetic order, the pressure changes by +2.72 and −2.49 GPa, which is a bulk modulus of 130 GPa. Each 1% of volume changes a by 0.35%, b by 0.40% and c by 0.22%, and the angles too.", "The r²SCAN+U gap changes by −26 meV when squeezed and by +27 meV when stretched, so dE/d ln V is 1.32 eV and dE/dP is −10.1 meV per GPa.", "The least direct gap changes by −22 meV when squeezed and by +23 meV when stretched, so its dE/d ln V is 1.11 eV and its dE/dP is −8.5 meV per GPa.", "The integral of the spin density's size, which is 0.11 μB per atom, changes by −0.49% when squeezed and by +0.51% when stretched, so d ln m/d ln V is 0.25.", "The remaining notes are on the crystal's structure and ground state.", "The lowest calculated mixture of competing phases rests on the fitted energy of W, with which that metal's compounds are usually off by 0.1 eV for each of its atoms, and seldom by over 0.3. Alloys and other metal-rich compounds of W are left out in r²SCAN+U, and one of them might lower the mixture."]}, "run_times": {"this_property": ["r²SCAN+U relaxation in a fixed cell, 11 runs (20 atoms, 126 k-points, spin-polarised): from 36 s (3 steps) to 88 s (5 steps) on 16 vCPUs (AMD EPYC), summing to 11 min.", "r²SCAN+U single point with band energies, 3 runs (20 atoms, 126 k-points, bands at 36 k-points, spin-polarised): 25 to 32 s each on 16 vCPUs (AMD EPYC), summing to 83 s.", "Together these used 3.3 vCPU-hours."]}}